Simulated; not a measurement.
{"formula": "Zr8Ni3Au", "space_group": "C222", "property": "optical response and colour of a metal", "method": {"name": "r²SCAN", "program": "dft", "known_error": "In our tests on 21 metals, its reflectance near 633 nm missed the measured one by 4 percentage points in the median, but by 19 to 28 in copper, TiN and AuAl₂, and in an earlier test by 38 in VN."}, "notes": ["The spectrum is that of independent particles, without local fields or spin–orbit coupling. The free electrons' damping isn't calculated, but taken as 0.1 eV. The transitions between bands are smeared by 0.1 eV, and their lifetimes, which would smooth peaks and dips, are left out.", "A reflectance is a flat surface's at normal incidence, and the colour is that of its mirror reflection in daylight. They and ε are means over polarisations. The film is free-standing and has that mean ε, and the sunlight is AM1.5G. The sphere is far smaller than the wavelength, and a value for a range is a mean over photon energy.", "The lowest plasmon is taken as the first energy at which ε₁ rises through zero with an ε₂ under 2, or under 5 if that zero is sharp. The strongest peak of energy loss can lie far higher. Over 8 eV ε₁ often grazes zero, so the plasmon can be many eV wide, and another zero could have counted. Its energy hasn't been tested against measurement."], "structure": {"cell": {"a": 5.265, "b": 9.316, "c": 9.319}, "sites": [["Zr", "4k", 0.25, 0.25, 0.5966], ["Zr", "4k", 0.25, 0.25, 0.9162], ["Zr", "8l", 0.2442, 0.4117, 0.2394], ["Ni", "2a", 0, 0, 0], ["Ni", "2b", 0, 0.5, 0], ["Ni", "2c", 0.5, 0, 0.5], ["Au", "2d", 0, 0, 0.5]], "relaxed_in": "r²SCAN", "starting_structure": "a calculated one, made by putting other elements into a structure from the Materials Project or the Crystallography Open Database and relaxing it with the learned potential PET-OMat"}, "values": {"unscreened_plasma_energy_of_free_electrons_eV": 2.53, "least_unscreened_plasma_energy_over_polarisations_eV": 2.31, "polarisation_of_plasmon_and_onset": "along a", "lowest_plasmon_eV": 15.62, "interband_onset_eV": null, "reflectance_percent": {"450 nm": 54, "550 nm": 60, "633 nm": 64, "650 nm": 65}, "permittivity_at_633_nm": {"ε1": -9.4, "ε2": 21}, "interband_ε2": {"0.5 eV": 125, "0.75 eV": 86, "1 eV": 59, "1.25 eV": 44, "1.5 eV": 29, "2 eV": 20, "3 eV": 15, "5 eV": 7.8}, "plasmonic_quality_−ε1/ε2_at_633_nm": 0.44, "colour_CIELAB": {"L*": 82, "a*": 1, "b*": 6, "C*": 6}, "sunlight_absorbed_by_an_opaque_piece_percent": 34, "daylight_through_a_10_nm_film_percent": 23, "width_of_hyperbolic_range_eV": 0.0, "absorption_of_a_small_sphere_in_water_um2_per_um3": {"400 to 700 nm": 16, "700 to 1350 nm": 3.8}, "mean_interband_ε2_from_800_to_2500_nm": 64}, "ground_state": {"method": "r²SCAN", "program": "dft", "energy_above_hull_meV_per_atom": 28, "magnetic_order": "none"}, "notes_on_the_results": {"notes": ["The free electrons' plasma energy is 2.53 eV (2.8 along a, 2.5 along b and 2.3 along c). The plasmon is given for light polarised along a, where the crystal conducts best. That polarisation's ε₁ first rises through zero at 0.26 eV, but with an ε₂ of 184 that is too damped to count as a plasmon. The lowest zero that is sharp, or has little loss, is the plasmon at 15.62 eV.", "For light polarised along a, the ε₂ of the transitions between bands is already over 1 at 0.3 eV, the lowest energy that is looked at, so no onset is given. A clear window, in which it stays under 1 just above the plasmon, is looked for only where the plasmon lies under 5 eV.", "At 633 nm, depending on the polarisation, it reflects 70% along a, 61% along b and 61% along c, a contrast of 9 points.", "The absorption of a small sphere of it in water has no strong, clear peak between 0.5 and 5 eV, but rises to 66 μm² per μm³ by 5 eV. The sphere's plasmon needs ε₁ near −3.5 and a small ε₂.", "From 0.3 eV, the lowest energy that is looked at, to 0.59 eV, ε₁ is negative for one polarisation and positive for another. But to count as hyperbolic it has to be larger in size than ε₂ in both, and no such range is 0.05 eV wide. Within that stretch it comes nearest at 0.36 eV, where ε is 21 + 153i along a, −35 + 202i along b and −37 + 212i along c."]}, "run_times": {"this_property": ["r²SCAN single point with independent-particle optics (12 atoms, 256 k-points, 208 bands, k·p interpolation between the k-points): 4.5 min on 4 vCPUs (AMD EPYC)."]}}